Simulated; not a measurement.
{"formula": "AcCd", "space_group": "Pm-3m", "property": "orbital make-up of the electronic states", "method": {"name": "r²SCAN, with Löwdin's projections of the states", "program": "our DFT code", "known_error": "In our tests on 61 crystals, our DFT code and VASP agreed within 0.05 eV on a centre and 1 point on a share nine times in ten, but another choice of orbitals often changes a share by 10 to 60% of itself, and typically moves a centre by 0.1 eV, or by 0.3 for an early metal's d and 0.7 for a metal's p."}, "notes": ["Our DFT code projects the states on free atoms' orbitals, made orthogonal by Löwdin's method, and our own script averages over energy, so counts and shares are approximate.", "A shell's centre is the mean energy of the middle 80% of its filled states, over all its element's atoms, and its marks are the means around their 10% and 90% points. Its count includes its share of the bonds, so a formally empty shell has one too.", "In our tests against measurement (in arXiv:1505.05245 and arXiv:2007.11150), r²SCAN put the d states of Zn and Cd 1.6 to 3.2 eV too high.", "Energies are from the Fermi level, and states are counted down to −12 eV, or −17 for Ac 6d and Cd 4d. A shell may have gaps between its marks, so its centre is a mean and needn't be a level. Weight in a distant band can pull a mark far out, and the centre too.", "Densities of states are of both spins, and are converged to about 5%, except beside narrow peaks and in dips. Those at the Fermi level are averaged over about 0.1 eV, so beside a steep edge they take in its tail.", "The rest of the states lies in shells that aren't named, such as most elements' outer s, or in no orbital, as between the atoms. Most metals' empty p shells aren't projected on, so their neighbours' counts and shares take in part of that weight.", "The d shell of Ac is wide enough to take in part of the neighbours' states, so its weight in the filled states and at the Fermi level can be too high.", "The f shell of Ac is empty in the free atom, so its count is mixed in from other states, and its weight in the filled states and at the Fermi level depends much on the projection.", "The values leave out spin–orbit coupling."], "caution": "The crystal's structure or ground state is in some doubt; see the notes after the results.", "values": {"filled_shells": {"Ac 6d": {"electrons_per_atom": 2.7, "centre_eV": -1.73, "lower_mark_eV": -5.1, "upper_mark_eV": -0.2}, "Ac 5f": {"electrons_per_atom": 0.4, "centre_eV": -1.56, "lower_mark_eV": -5.5, "upper_mark_eV": -0.2}, "Cd 4d": {"electrons_per_atom": 9.9, "centre_eV": -9.02, "lower_mark_eV": -9.1, "upper_mark_eV": -8.9}}, "states_at_the_fermi_level_per_eV_per_atom": 1.06, "mean_states_per_eV_per_atom_in_ranges_from_the_fermi_level": {"−1.5 to 0 eV": 0.77, "−0.3 to 0 eV": 0.82, "0 to 0.3 eV": 1.23, "0 to 1.5 eV": 1.0}, "shares_at_the_fermi_level_percent": {"Ac 6d": 75, "Ac 5f": 9, "Cd 4d": 1, "the rest": 15}, "states_at_the_fermi_level_per_eV_per_atom_of_its_element": {"Ac 6d": 1.58, "Ac 5f": 0.2, "Cd 4d": 0.02}}, "structure": {"cell": {"a": 4.074}, "sites": [["Ac", "1a", 0, 0, 0], ["Cd", "1b", 0.5, 0.5, 0.5]], "relaxed_in": "r²SCAN", "starting_structure": "a calculated one, made by putting other elements into a structure from the Materials Project or the Crystallography Open Database and relaxing it with the learned potential PET-OMat"}, "ground_state": {"method": "r²SCAN", "program": "our DFT code", "energy_above_hull_meV_per_atom": 0, "magnetic_order": "ferromagnetic", "kind_of_order_is_decided_in_this_method": false}, "notes_on_the_results": {"notes": ["Within 1.5 eV of the Fermi level the density of states, per eV and atom and averaged over about 0.1 eV, is highest (1.47) at +1.25 eV. Within 1.5 eV of the Fermi level it is lowest (0.36) at +0.60 eV.", "The remaining notes are on the crystal's structure and ground state.", "The magnetic order is undecided, since the lowest states are too close to rank with confidence. DFT often gives a metal weak moments that the real one lacks, so this one's may not be real."]}, "run_times": {"this_property": ["Our DFT code, r²SCAN single point with density of states, 2 runs (2 atoms, 9×9×9 k-mesh, 16×16×16 k-mesh for the density of states, spin-polarised): 31 to 40 s each on 4 vCPUs (Intel Xeon)."]}}